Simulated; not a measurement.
{"step": "AlH(N(CH3)2)2* → AlH(N(CH3)2)* + N(CH3)2*", "face": "CoAl(110)", "about": "Part of a network of reactions for the thermal atomic layer deposition of CoAl on itself. The slab was cut from the crystal at rev-vdW-DF2's lattice (a = 2.839 Å), and is 6.2 Å thick, with its lowest 50% of atoms held and Al and Co outermost. It's the face that NiAl and RhAl have lowest in rev-vdW-DF2, and its surface energy is 5% above that of CoAl's own lowest, (210), at the middle of the film's range of chemical potentials. In rev-vdW-DF2's tests of this slab with Cl, CO and an adatom, a finer k-mesh than the energies' moved an energy of adsorption by up to 0.02 eV (0.8%), a wider cell (where the site was the same) by 0.006 eV (0.3%), and more held layers by 0.04 eV (1.9%), where the percentages are of those energies' mean size. The clean slab has no moment in rev-vdW-DF2, but r²SCAN+rVV10 has a magnetic state that is 41 meV an atom lower, which isn't used.", "method": "Plane-wave PAW DFT in our DFT code. rev-vdW-DF2 made the structures and vibrations, from starts that learned potentials proposed, and r²SCAN+rVV10, optB88-vdW and RPBE are single points on those structures. optB88-vdW is close kin to rev-vdW-DF2, so their agreement shows little, and RPBE has no dispersion, so it binds large fragments too weakly. A star marks what is adsorbed. Each fragment is alone in its cell on a clean face, where a film that grows is crowded and rough. Energies are electronic, with no zero-point energy unless they say so. The slab is Al32Co32, with its lowest 32 atoms held, in a cell of 0.91 nm² by 25 Å, with a dipole correction. Its k-mesh is 2×2 shifted for structures and 3×3 shifted for energies, which are extrapolated from a Gaussian smearing of 0.2 eV. Each energy had a search for lower electronic states. rev-vdW-DF2's also tested for a magnet, and the other methods have spin only where it found one. Wavenumbers are with the slab held still, so by the reduced mass the stretch of a bond to one of its atoms is too low, by up to about half where that atom is much the lighter. Reactants and products are each at their lowest found, and apart, from runs that aren't among those timed here. Free molecules and solids were relaxed in rev-vdW-DF2 too, in cells and meshes of their own, and each method has one cutoff for them and the slab. Atoms count as bonded within 1.22 times the sum of their covalent radii plus 0.1 Å, and hollows of different stacking aren't told apart.", "search": "The learned potential PET-MAD began 18 scans and 40 guesses with the bonds half made, and refined the lowest, which it also tried at 24 other places. Another learned potential climbed from 32 copies of the lowest tops. DFT tried 2 of the lowest paths, and a lower one may exist. Moves between sites and conformers are taken to be faster than the step. One calculator jumped between all these structures, which is the likely cause of any warning on its trajectory's energy.", "known_errors": ["Against 15 barriers of small molecules on Ru, Rh, Ir and NiAl, derived from measurements (three are those of functionals that match molecular beams, one of them RPBE), the mean absolute error was 0.41 eV (46% of the mean size) in rev-vdW-DF2, 0.50 (55%) in r²SCAN+rVV10, 0.35 (39%) in optB88-vdW and 0.16 (18%) in RPBE. On average rev-vdW-DF2 put the 7 from the gas 0.56 eV (77%) too low, the 5 splittings on the surface 0.29 eV (31%) too low and the 3 recombinations 0.28 eV (22%) too high. In rev-vdW-DF2, 29 differences between them of over 0.2 eV (0.87 on average) were 58% off, and 86% had the right sign. So rev-vdW-DF2 missed our pass mark (0.2 eV and 25%, with differences under 50% off and 85% right in sign). RPBE met it. Trends between faces are barely tested. No measured case had a halogen, a precursor or a large ligand, or was on Mo or a silicide.", "In all 26 whole reactions that were checked against tabulated enthalpies (of metal halides, carbonyls and RuO₄), all four methods put the way from the gaseous precursor to the film too far uphill, by a mean 1.6 to 1.9 eV a molecule (47% to 57% of the mean size). Their spread doesn't show this error, and how it's shared among the steps is unknown.", "A random 162 steps were searched again on PET-MAD alone, about three times as hard and from another seed. In rev-vdW-DF2 its top was over 0.1 eV lower (about 14% of a typical barrier) in 24, and that much higher in 11. Only 10 of the lower ones were converged saddles that lead to the products, and those were at most 0.5 eV lower.", "As a test of the program alone, VASP made r²SCAN+rVV10 single points on the same structures for 1099 steps of smaller fragments without spin. Its barriers differed from our DFT code's by a mean 0.004 eV (0.6% of their mean size), and by at most 0.03."], "outcome": "The top is a saddle that was converged on DFT's forces, with a negative curvature along its mode. DFT relaxations from its two sides gave the structures before and after it. Those could stop at 0.05 eV/Å, so either may be a shelf and no true minimum.", "top_above_the_reactants_eV": {"rev-vdW-DF2": 0.69, "r²SCAN+rVV10": 0.53, "optB88-vdW": 0.74, "RPBE": 0.58, "range": "0.21 eV, 33% of their mean size (0.21 eV without RPBE)"}, "top_above_the_free_molecule_eV": {"rev-vdW-DF2": -2.61, "r²SCAN+rVV10": -3.08, "optB88-vdW": -2.54, "RPBE": -1.24, "range": "1.84 eV, 78% of their mean size (0.54 eV without RPBE)", "signs": "agree"}, "reaction_energy_eV": {"rev-vdW-DF2": 0.24, "r²SCAN+rVV10": 0.03, "optB88-vdW": 0.35, "RPBE": 0.06, "range": "0.32 eV, 188% of their mean size (0.32 eV without RPBE)", "signs": "too near zero to tell"}, "rates": {"about": "By transition-state theory, at kT/h over the highest in free energy of the top and the two sides, with no tunnelling, diffusion or count of equivalent paths. Where two fragments meet, a constant is per site, and is to be multiplied by both coverages. The adsorbate's atoms vibrate harmonically on a rigid slab, with imaginary modes and those under 50 cm⁻¹ raised to that, which understates the entropy of what is loosely bound.", "°C": [200, 300, 400], "forward": {"rev-vdW-DF2_zero_point_change_to_the_top_eV": -0.07, "rev-vdW-DF2_prefactor_over_the_top_at_300_°C_per_s": "4.0e+13", "log10_rate_constant_per_s": {"rev-vdW-DF2": [6.9, 8.1, 9.0], "r²SCAN+rVV10": [8.6, 9.5, 10.2], "optB88-vdW": [6.4, 7.7, 8.6], "RPBE": [8.1, 9.1, 9.8], "range": [2.2, 1.8, 1.6], "range_without_RPBE": [2.2, 1.8, 1.6]}}, "backward": {"rev-vdW-DF2_zero_point_change_to_the_top_eV": 0.0, "rev-vdW-DF2_prefactor_over_the_top_at_300_°C_per_s": "3.6e+12", "log10_rate_constant_per_s": {"rev-vdW-DF2": [7.7, 8.6, 9.2], "r²SCAN+rVV10": [7.1, 8.1, 8.8], "optB88-vdW": [8.4, 9.1, 9.7], "RPBE": [7.0, 8.0, 8.7], "range": [1.4, 1.1, 1.0], "range_without_RPBE": [1.3, 1.0, 0.9]}}, "from_the_gas": {"about": "Of an ideal gas that is trapped at every collision, and then either leaves or takes this step, on 15 sites a nm².", "collisions_per_site_and_s_at_10_Pa": [7500.0, 6800.0, 6300.0], "log10_chance_per_collision": {"rev-vdW-DF2": [0.0, 0.0, 0.0], "r²SCAN+rVV10": [0.0, 0.0, 0.0], "optB88-vdW": [0.0, 0.0, 0.0], "RPBE": [0.0, 0.0, 0.0], "range": [0.0, 0.0, 0.0], "range_without_RPBE": [0.0, 0.0, 0.0]}}}, "in_rev-vdW-DF2": {"apart": {"AlH(N(CH3)2)2*": "Al to 2 Al and 2 Co; N to 1 Al (×2); H to 1 Co", "AlH(N(CH3)2)*": "Al to 2 Al and 2 Co; H to 1 Co", "N(CH3)2*": "N to 1 Al and 1 Co; H to 1 Co"}, "along_the_path": {"before": {"eV_against_the_top_on_the_structures_mesh": -0.71, "parting_Al1–N6_Å": 1.9, "bonded": "Al to 2 Al and 2 Co; N to 1 Al (×2); H to 1 Co"}, "top": {"eV_against_the_top_on_the_structures_mesh": 0.0, "parting_Al1–N6_Å": 2.42, "bonded": "Al to 2 Al and 2 Co; N to 1 Al; H to 1 Co"}, "after": {"eV_against_the_top_on_the_structures_mesh": -0.39, "parting_Al1–N6_Å": 3.33, "bonded": "Al to 2 Al and 2 Co; N to 1 Al and 1 Co; H to 1 Co (×2)"}}, "at_the_top": {"bonds_to_the_slab_Å": {"Al1–Co(s)": [2.36, 2.42], "Al1–Al(s)": [2.58, 2.92], "N6–Al(s)": [2.01], "H20–Co(s)": [1.54]}, "own_bonds_Å": {"Al1–N6": 2.42, "C2–N6": 1.48, "N6–C7": 1.48, "Al1–N15": 1.79, "C11–N15": 1.45, "N15–C16": 1.45, "Al1–H20": 1.91}, "bader_charge_e": 0.04, "bader_charges_e": {"Al1": 1.98, "C2": 0.3, "N6": -1.34, "C7": 0.29, "C11": 0.35, "N15": -1.41, "C16": 0.36}, "work_function_eV": {"clean": 5.0, "with_it": 4.16}, "d_band_centre_of_the_bonded_atoms_when_clean_eV": -0.72, "largest_move_of_a_slab_atom_Å": 0.14, "wavenumbers_cm-1": "168i 47 54 63 92 131 137 159 178 182 232 238 241 264 278 281 290 331 386 390 476 643 779 882 977 1005 1056 1058 1077 1087 1107 1121 1159 1181 1258 1368 1382 1396 1397 1414 1419 1422 1426 1427 1445 1450 1468 1748 2764 2843 2851 2868 2880 2884 2886 2945 2952 2972 2976 2980", "structure_Å": "Al1 0.00 0.00 1.78; C2 -0.97 2.71 2.75; H3 -0.79 2.22 3.73; H4 -1.58 3.61 2.91; H5 0.00 3.03 2.35; N6 -1.65 1.76 1.85; C7 -2.88 1.33 2.54; H8 -2.63 0.75 3.45; H9 -3.51 2.19 2.83; H10 -3.50 0.67 1.89; C11 -0.32 -1.45 4.20; H12 -0.88 -1.10 5.10; H13 0.42 -2.20 4.55; H14 -1.03 -1.97 3.54; N15 0.32 -0.35 3.51; C16 1.31 0.32 4.32; H17 2.10 -0.38 4.67; H18 1.81 1.12 3.76; H19 0.86 0.78 5.23; H20 1.25 1.39 1.39; Al(s) -1.44 1.12 -0.04; Al(s) 1.89 -1.28 -0.04; Co(s) -0.59 -1.22 -0.16; Co(s) 1.08 1.08 -0.11"}}, "notes": ["No barrier was sought between the gas and its adsorbed state."], "run_times": ["a search for a fragment's poses with the learned potential PET-MAD (84 atoms): 912 s on 16 vCPUs (AMD EPYC).", "a search for a step's saddles with the learned potential PET-MAD (84 atoms): 1,053 s on 16 vCPUs (AMD EPYC).", "rev-vdW-DF2 search for a saddle and its ends in our DFT code, with the learned potential PET-MAD choosing the steps (84 atoms): 802 s on 16 vCPUs (AMD EPYC).", "rev-vdW-DF2 relaxation of a slab in our DFT code (64 atoms): 17 s on 16 vCPUs (AMD EPYC).", "rev-vdW-DF2 single point on a slab in our DFT code, with a search for lower electronic states, 3 runs (64 to 84 atoms): 11 to 645 s each on 16 vCPUs (AMD EPYC).", "r²SCAN+rVV10 single point on a slab in our DFT code, with a search for lower electronic states, 2 runs (64 to 84 atoms): 66 to 146 s each on 16 vCPUs (AMD EPYC).", "optB88-vdW single point on a slab in our DFT code, with a search for lower electronic states, 2 runs (64 to 84 atoms): 23 to 58 s each on 16 vCPUs (AMD EPYC).", "RPBE single point on a slab in our DFT code, with a search for lower electronic states, 2 runs (64 to 84 atoms): 18 to 32 s each on 16 vCPUs (AMD EPYC).", "searches for saddles and their ends with a learned potential, and not DFT (84 atoms): 22 s on one shared H100.", "rev-vdW-DF2 force constants of an adsorbate by finite differences in our DFT code, 4 runs (84 atoms): 316 to 703 s each on 16 vCPUs (AMD EPYC, Intel Xeon)."]}